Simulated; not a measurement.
{"formula": "AgHg2I5", "space_group": "P1", "property": "orbital make-up of the electronic states", "method": {"name": "r²SCAN+rVV10, with Löwdin's projections of the states", "program": "our DFT code", "known_error": "In our tests on 61 crystals, our DFT code and VASP agreed within 0.05 eV on a centre and 1 point on a share nine times in ten, but another choice of orbitals often changes a share by 10 to 60% of itself, and typically moves a centre by 0.1 eV, or by 0.3 for an early metal's d and 0.7 for a metal's p."}, "notes": ["Our DFT code projects the states on free atoms' orbitals, made orthogonal by Löwdin's method, and our own script averages over energy, so counts and shares are approximate.", "A shell's centre is the mean energy of the middle 80% of its filled states, over all its element's atoms, and its marks are the means around their 10% and 90% points. Its count includes its share of the bonds, so a formally empty shell has one too.", "Energies are from the valence-band top, and states are counted down to −12 eV, or −17 for Hg 5d and I 5p. A shell may have gaps between its marks, so its centre is a mean and needn't be a level. Weight in a distant band can pull a mark far out, and the centre too.", "The shares of the highest filled and the lowest empty state are means over any states that are degenerate with them. Those within 0.3 eV can differ, since a flatter band nearby can outweigh that state.", "These states are calculated without spin–orbit coupling, which would split Hg 5d and I 5p.", "The remaining notes are on the crystal's structure and ground state.", "r²SCAN+rVV10 puts Cu's and Ag's filled d levels too high, so such a compound's gap is typically 1 to 2 eV too narrow, and can close.", "With spin–orbit coupling a gap in r²SCAN+rVV10 is usually too narrow, so it needn't be nearer the real one than the gap without."], "caution": "Some of these results are doubtful; see the notes after them.", "values": {"filled_shells": {"Ag 4d": {"electrons_per_atom": 9.9, "centre_eV": -2.63, "lower_mark_eV": -3.3, "upper_mark_eV": -0.9}, "Hg 5d": {"electrons_per_atom": 10.0, "centre_eV": -6.31, "lower_mark_eV": -6.6, "upper_mark_eV": -5.6}, "I 5p": {"electrons_per_atom": 5.4, "centre_eV": -1.66, "lower_mark_eV": -4.1, "upper_mark_eV": -0.3}}, "shares_within_0.3_eV_of_the_valence_band_top_percent": {"I 5p": 84, "Ag 4d": 12, "Hg 5d": 2, "the rest": 2}, "shares_within_0.3_eV_of_the_conduction_band_bottom_percent": {"I 5p": 45, "Hg 5d": 1, "Ag 4d": 1, "the rest": 53}, "shares_of_the_highest_filled_state_percent": {"I 5p": 87, "Ag 4d": 10, "Hg 5d": 2, "the rest": 1}, "shares_of_the_lowest_empty_state_percent": {"I 5p": 39, "Hg 5d": 1, "Ag 4d": 1, "the rest": 59}}, "structure": {"cell": {"a": 7.032, "b": 6.985, "c": 7.895, "alpha": 69.1, "beta": 68.37, "gamma": 61.38}, "sites": [["Ag", "1a", 0, 0, 0], ["Hg", "1a", 0.0852, 0.4625, 0.599], ["Hg", "1a", 0.4507, 0.9143, 0.3343], ["I", "1a", 0.1033, 0.8665, 0.6345], ["I", "1a", 0.3589, 0.0794, 0.9837], ["I", "1a", 0.5167, 0.262, 0.4166], ["I", "1a", 0.7115, 0.4406, 0.8511], ["I", "1a", 0.9091, 0.6357, 0.2376]], "relaxed_in": "r²SCAN+rVV10", "starting_structure": "a calculated one from the Alexandria database"}, "ground_state": {"method": "r²SCAN+rVV10", "program": "our DFT code", "energy_above_hull_meV_per_atom": 36, "magnetic_order": "none"}, "notes_on_the_results": {"notes": ["The rest of the states lies in shells that aren't named, such as most elements' outer s, or in no orbital, as between the atoms. At the conduction-band bottom it is so large that the named shells are a poor description. Most metals' empty p shells aren't projected on, so their neighbours' counts and shares take in part of that weight.", "The remaining notes are on the crystal's structure and ground state.", "The crystal's relaxation moved far from the starting structure."]}, "run_times": {"this_property": ["Our DFT code, r²SCAN+rVV10 single point with density of states (8 atoms, 100 k-points, 800-point k-mesh for the density of states): 2.8 min on 16 vCPUs (Intel Xeon)."]}}